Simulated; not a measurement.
{"formula": "FeNiGaAl", "space_group": "F-43m", "property": "altermagnetism and spin splitting", "method": {"name": "r²SCAN", "program": "dft", "known_error": "Its classing of a given order agreed with a second analysis for all 137 antiferromagnets in our tests, so it is as sure as the calculated order and structure."}, "notes": ["The remaining notes are on the crystal's structure and ground state.", "r²SCAN puts the magnetic metals Cr, Fe and Co too low in energy beside many of their compounds, so one that has been made can seem unstable, most of all where that element is among its competing phases.", "r²SCAN can give a metal moments that are too large, or that the real one lacks, and can choose the wrong order."], "caution": "The crystal's structure or ground state is in some doubt; see the notes after the results.", "structure": {"cell": {"a": 5.771}, "sites": [["Fe", "4a", 0, 0, 0], ["Ni", "4b", 0.5, 0.5, 0.5], ["Ga", "4c", 0.25, 0.25, 0.25], ["Al", "4d", 0.75, 0.75, 0.75]], "relaxed_in": "r²SCAN", "starting_structure": "a calculated one from the Alexandria database"}, "values": {"is_altermagnet": false, "largest_spin_moment_within_a_sphere_μB": 1.86}, "ground_state": {"method": "r²SCAN", "program": "dft", "energy_above_hull_meV_per_atom": 92, "magnetic_order": "antiferromagnetic"}, "notes_on_the_results": {"notes": ["In the calculated order, spins are opposed in 2/3 of the Fe–Fe pairs at 4.08 Å and in none at 5.77 Å. The real crystal's pattern can be another.", "It isn't an altermagnet, since a translation takes one spin's atoms to the other's, which makes the two spins' bands the same at every k-point. None of the orders that were searched is one.", "The remaining notes are on the crystal's structure and ground state.", "In its magnetic order, a distortion strains the crystal by up to 0.2%, which is averaged out in the structure that is given."]}}